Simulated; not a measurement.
{"formula": "BaPtH6", "space_group": "R-3m", "property": "orbital make-up of the electronic states", "method": {"name": "r²SCAN, with Löwdin's projections of the states", "program": "our DFT code", "known_error": "In our tests on 61 crystals, our DFT code and VASP agreed within 0.05 eV on a centre and 1 point on a share nine times in ten, but another choice of orbitals often changes a share by 10 to 60% of itself, and typically moves a centre by 0.1 eV, or by 0.3 for an early metal's d and 0.7 for a metal's p."}, "notes": ["Our DFT code projects the states on free atoms' orbitals, made orthogonal by Löwdin's method, and our own script averages over energy, so counts and shares are approximate.", "A shell's centre is the mean energy of the middle 80% of its filled states, over all its element's atoms, and its marks are the means around their 10% and 90% points. Its count includes its share of the bonds, so a formally empty shell has one too.", "Energies are from the valence-band top, and states are counted down to −12 eV, or −17 for Ba 5p. A shell may have gaps between its marks, so its centre is a mean and needn't be a level. Weight in a distant band can pull a mark far out, and the centre too.", "The shares of the highest filled and the lowest empty state are means over any states that are degenerate with them. Those within 0.3 eV can differ, since a flatter band nearby can outweigh that state.", "The rest of the states lies in shells that aren't named, such as most elements' outer s, or in no orbital, as between the atoms. Most metals' empty p shells aren't projected on, so their neighbours' counts and shares take in part of that weight.", "The empty d shell of Ba is projected on for the shares, and not for the counts.", "The d shell of Ba is wide enough to take in part of the neighbours' states, so its weight in the filled states can be too high.", "These states are calculated without spin–orbit coupling, which would split Ba 5p and Pt 5d.", "The remaining notes are on the crystal's structure and ground state.", "The gap in r²SCAN is typically 20 to 30% too narrow, by our tests.", "With spin–orbit coupling a gap in r²SCAN is usually too narrow, so it needn't be nearer the real one than the gap without."], "values": {"filled_shells": {"Ba 5p": {"electrons_per_atom": 6.0, "centre_eV": -11.18, "lower_mark_eV": -11.3, "upper_mark_eV": -10.6}, "Pt 5d": {"electrons_per_atom": 8.8, "centre_eV": -2.52, "lower_mark_eV": -4.9, "upper_mark_eV": -1.5}, "H 1s": {"electrons_per_atom": 1.3, "centre_eV": -2.2, "lower_mark_eV": -5.4, "upper_mark_eV": -0.4}}, "shares_within_0.3_eV_of_the_valence_band_top_percent": {"H 1s": 88, "Ba 5d": 6, "Pt 5d": 2, "the rest": 4}, "shares_within_0.3_eV_of_the_conduction_band_bottom_percent": {"Ba 5d": 55, "Pt 5d": 24, "H 1s": 19, "the rest": 2}, "shares_of_the_highest_filled_state_percent": {"H 1s": 96, "the rest": 4}, "shares_of_the_lowest_empty_state_percent": {"Ba 5d": 57, "Pt 5d": 26, "H 1s": 16, "the rest": 1}}, "structure": {"cell": {"a": 5.09, "c": 12.768}, "sites": [["Ba", "3a", 0, 0, 0], ["Pt", "3b", 0, 0, 0.5], ["H", "18h", 0.154, 0.846, 0.4288]], "relaxed_in": "r²SCAN", "starting_structure": "a calculated one, made by putting other elements into a structure from the Materials Project or the Crystallography Open Database and relaxing it with the learned potential PET-OMat"}, "ground_state": {"method": "r²SCAN", "program": "our DFT code", "energy_above_hull_meV_per_atom": 0, "magnetic_order": "none"}, "notes_on_the_results": {"notes": ["The highest energy at which Ba 5p holds most of the states is −11.05 eV, and the next band begins 4.60 eV above that."]}, "run_times": {"this_property": ["Our DFT code, r²SCAN single point with density of states, 2 runs (8 atoms, 6×6×6 k-mesh, 13×13×13 k-mesh for the density of states): 5 to 6 s each on 16 vCPUs.", "Of these, the runs added for the analysis of the shells (methods run: r²SCAN) used 96 vCPU-seconds.", "Of these, the runs added for the analysis of the band edges (methods run: r²SCAN) used 80 vCPU-seconds.", "A calculation may also rest on runs that weren't added for it."]}}